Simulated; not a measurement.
{"formula": "C9H15N3O", "space_group": "P-1", "property": "electric field gradients and quadrupole couplings", "method": {"name": "r²SCAN+rVV10", "program": "dft", "known_error": "In our tests on 74 crystals, 83 quadrupole couplings of various elements lay typically 10% from the measured ones, and within 25% four times in five, though small ones can be far off."}, "notes": ["The gradients are for atoms at rest. Vzz is the tensor's principal value of largest size. A coupling is the size of eQVzz/h, for the isotope's tabulated quadrupole moment Q (Stone, IAEA, INDC(NDS)-0833, 2021). A site's number counts its element's sites in the structure's order.", "Our tests had no ²H, and no ¹⁴N in a molecule. Where water or a CH₃, NH₃ or NH₄ group turns, a measured coupling is an average, and can be far smaller.", "The remaining notes are on the crystal's structure and ground state.", "In a crystal of molecules, the gap in r²SCAN+rVV10 was typically 35 to 45% narrower than by G₀W₀ in our tests."], "caution": "Some of these results are doubtful; see the notes after them.", "structure": {"cell": {"a": 7.549, "b": 7.843, "c": 7.918, "alpha": 95.44, "beta": 99.05, "gamma": 103.02}, "sites": [["C", "2i", 0.008, 0.2557, 0.1144], ["C", "2i", 0.0993, 0.7217, 0.4287], ["C", "2i", 0.1068, 0.4984, 0.7992], ["C", "2i", 0.2162, 0.2482, 0.6775], ["C", "2i", 0.2231, 0.8687, 0.3578], ["C", "2i", 0.2909, 0.5664, 0.9186], ["C", "2i", 0.3199, 0.8724, 0.858], ["C", "2i", 0.3542, 0.3266, 0.568], ["C", "2i", 0.3918, 0.7315, 0.8608], ["H", "2i", 0.0682, 0.771, 0.5516], ["H", "2i", 0.1359, 1.0004, 0.9493], ["H", "2i", 0.1411, 0.114, 0.6204], ["H", "2i", 0.1663, 0.6146, 0.4506], ["H", "2i", 0.1521, 0.9702, 0.3207], ["H", "2i", 0.2685, 0.8166, 0.2437], ["H", "2i", 0.2604, 0.5921, 0.0481], ["H", "2i", 0.2838, 0.2381, 0.8069], ["H", "2i", 0.2837, 0.3359, 0.4388], ["H", "2i", 0.345, 0.9321, 0.4559], ["H", "2i", 0.3714, 0.4684, 0.9243], ["H", "2i", 0.3982, 0.9969, 0.8296], ["H", "2i", 0.4326, 0.4588, 0.6273], ["H", "2i", 0.4525, 0.2455, 0.5551], ["H", "2i", 0.5258, 0.7384, 0.825], ["O", "2i", 0.1423, 0.2151, 0.061], ["N", "2i", 0.0263, 0.4195, 0.1985], ["N", "2i", 0.0772, 0.3497, 0.6893], ["N", "2i", 0.1493, 0.879, 0.898]], "relaxed_in": "r²SCAN+rVV10", "starting_structure": "a measured one from the Crystallography Open Database"}, "values": {"sites": {"C1": {"Vzz_1e21_V_per_m2": 2.54, "asymmetry": 0.68}, "C2": {"Vzz_1e21_V_per_m2": 3.18, "asymmetry": 0.41}, "C3": {"Vzz_1e21_V_per_m2": 3.17, "asymmetry": 0.43}, "C4": {"Vzz_1e21_V_per_m2": 3.12, "asymmetry": 0.27}, "C5": {"Vzz_1e21_V_per_m2": 0.57, "asymmetry": 0.31}, "C6": {"Vzz_1e21_V_per_m2": -1.14, "asymmetry": 0.9}, "C7": {"Vzz_1e21_V_per_m2": -2.84, "asymmetry": 0.16}, "C8": {"Vzz_1e21_V_per_m2": 0.72, "asymmetry": 0.27}, "C9": {"Vzz_1e21_V_per_m2": -1.61, "asymmetry": 0.97}, "H1": {"Vzz_1e21_V_per_m2": 2.71, "asymmetry": 0.07, "isotope": "2H", "quadrupole_coupling_size_MHz": 0.187, "highest_NQR_line_MHz": 0.144}, "H2": {"Vzz_1e21_V_per_m2": 2.65, "asymmetry": 0.23, "isotope": "2H", "quadrupole_coupling_size_MHz": 0.183, "highest_NQR_line_MHz": 0.148}, "H3": {"Vzz_1e21_V_per_m2": 2.72, "asymmetry": 0.08, "isotope": "2H", "quadrupole_coupling_size_MHz": 0.188, "highest_NQR_line_MHz": 0.145}, "H4": {"Vzz_1e21_V_per_m2": 2.74, "asymmetry": 0.06, "isotope": "2H", "quadrupole_coupling_size_MHz": 0.189, "highest_NQR_line_MHz": 0.145}, "H5": {"Vzz_1e21_V_per_m2": 2.77, "asymmetry": 0.03, "isotope": "2H", "quadrupole_coupling_size_MHz": 0.191, "highest_NQR_line_MHz": 0.145}, "H6": {"Vzz_1e21_V_per_m2": 2.82, "asymmetry": 0.02, "isotope": "2H", "quadrupole_coupling_size_MHz": 0.195, "highest_NQR_line_MHz": 0.147}, "H7": {"Vzz_1e21_V_per_m2": 2.64, "asymmetry": 0.03, "isotope": "2H", "quadrupole_coupling_size_MHz": 0.183, "highest_NQR_line_MHz": 0.138}, "H8": {"Vzz_1e21_V_per_m2": 2.7, "asymmetry": 0.05, "isotope": "2H", "quadrupole_coupling_size_MHz": 0.187, "highest_NQR_line_MHz": 0.142}, "H9": {"Vzz_1e21_V_per_m2": 2.7, "asymmetry": 0.04, "isotope": "2H", "quadrupole_coupling_size_MHz": 0.187, "highest_NQR_line_MHz": 0.142}, "H10": {"Vzz_1e21_V_per_m2": 2.83, "asymmetry": 0.01, "isotope": "2H", "quadrupole_coupling_size_MHz": 0.196, "highest_NQR_line_MHz": 0.147}, "H11": {"Vzz_1e21_V_per_m2": 2.89, "asymmetry": 0.06, "isotope": "2H", "quadrupole_coupling_size_MHz": 0.199, "highest_NQR_line_MHz": 0.152}, "H12": {"Vzz_1e21_V_per_m2": 2.86, "asymmetry": 0.1, "isotope": "2H", "quadrupole_coupling_size_MHz": 0.198, "highest_NQR_line_MHz": 0.153}, "H13": {"Vzz_1e21_V_per_m2": 2.8, "asymmetry": 0.04, "isotope": "2H", "quadrupole_coupling_size_MHz": 0.194, "highest_NQR_line_MHz": 0.147}, "H14": {"Vzz_1e21_V_per_m2": 2.84, "asymmetry": 0.03, "isotope": "2H", "quadrupole_coupling_size_MHz": 0.196, "highest_NQR_line_MHz": 0.149}, "H15": {"Vzz_1e21_V_per_m2": 2.81, "asymmetry": 0.1, "isotope": "2H", "quadrupole_coupling_size_MHz": 0.194, "highest_NQR_line_MHz": 0.151}, "O": {"Vzz_1e21_V_per_m2": -13.1, "asymmetry": 0.67, "isotope": "17O", "quadrupole_coupling_size_MHz": 8.13, "highest_NQR_line_MHz": 2.27}, "N1": {"Vzz_1e21_V_per_m2": 6.3, "asymmetry": 0.94, "Vzz_axis": "at 30° to its shortest bond (to C)", "isotope": "14N", "quadrupole_coupling_size_MHz": 3.11, "highest_NQR_line_MHz": 3.06}, "N2": {"Vzz_1e21_V_per_m2": -8.4, "asymmetry": 0.01, "Vzz_axis": "at 89° to its shortest bond (to C)", "isotope": "14N", "quadrupole_coupling_size_MHz": 4.15, "highest_NQR_line_MHz": 3.13}, "N3": {"Vzz_1e21_V_per_m2": -6.72, "asymmetry": 0.5, "Vzz_axis": "at 89° to the line to its nearest atom, an H", "isotope": "14N", "quadrupole_coupling_size_MHz": 3.32, "highest_NQR_line_MHz": 2.91}}}, "ground_state": {"method": "r²SCAN+rVV10", "program": "dft", "energy_above_hull_meV_per_atom": 143, "magnetic_order": "none"}, "notes_on_the_results": {"notes": ["By Löwdin's projections, N1's p orbital along the axis of Vzz holds 1.12 electrons, and the two across it 1.47 each on average; N2's p orbital along the axis of Vzz holds 1.56 electrons, and the two across it 1.17 each on average; N3's p orbital along the axis of Vzz holds 1.59 electrons, and the two across it 1.25 each on average. These counts move charge from anions to cations, so they compare only between sites with like neighbours, and to about 0.03 electron. In our tests such counts followed large changes of a gradient, but not always those of about 10%.", "Where the asymmetry is near 1, Vzz's sign and axis say little.", "The remaining notes are on the crystal's structure and ground state.", "Its volume ends 8% smaller than in the measured structure from which it began. The calculation leaves out thermal and zero-point expansion."]}, "run_times": {"this_property": ["r²SCAN+rVV10 single point with electric field gradients (56 atoms, 96 k-points): 19 s on 16 vCPUs (AMD EPYC).", "r²SCAN+rVV10 single point (56 atoms, 96 k-points): 28 s on 16 vCPUs (AMD EPYC).", "Together these used 13 vCPU-minutes."]}}